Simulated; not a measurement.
{"formula": "Ag2MnGaS4", "space_group": "I-4", "property": "orbital make-up of the electronic states", "method": {"name": "r²SCAN, with Löwdin's projections of the states", "program": "our DFT code", "known_error": "In our tests on 61 crystals, our DFT code and VASP agreed within 0.05 eV on a centre and 1 point on a share nine times in ten, but another choice of orbitals often changes a share by 10 to 60% of itself, and typically moves a centre by 0.1 eV, or by 0.3 for an early metal's d and 0.7 for a metal's p."}, "notes": ["Our DFT code projects the states on free atoms' orbitals, made orthogonal by Löwdin's method, and our own script averages over energy, so counts and shares are approximate.", "A shell's centre is the mean energy of the middle 80% of its filled states, over all its element's atoms, and its marks are the means around their 10% and 90% points. Its count includes its share of the bonds, so a formally empty shell has one too.", "Energies are from the Fermi level, and states are counted down to −12 eV, or −17 for Ga 4s, Ga 4p and S 3p. A shell may have gaps between its marks, so its centre is a mean and needn't be a level. Weight in a distant band can pull a mark far out, and the centre too.", "Densities of states are of both spins, and are converged to about 5%, except beside narrow peaks and in dips. Those at the Fermi level are averaged over about 0.1 eV, so beside a steep edge they take in its tail.", "The rest of the states lies in shells that aren't named, such as most elements' outer s, or in no orbital, as between the atoms. Most metals' empty p shells aren't projected on, so their neighbours' counts and shares take in part of that weight.", "The remaining notes are on the crystal's structure and ground state.", "Without a U, r²SCAN can turn an insulating sulfide or selenide with moments into a metal, as r²SCAN did GaV₄S₈ in our tests, though most such metals had no gap in HSE06 either.", "r²SCAN can give a metal moments that are too large, or that the real one lacks, and can choose the wrong order."], "caution": "The crystal's structure or ground state is in some doubt; see the notes after the results.", "structure": {"cell": {"a": 5.662, "c": 10.79}, "sites": [["Ag", "2a", 0, 0, 0], ["Ag", "2c", 0, 0.5, 0.25], ["Mn", "2b", 0, 0, 0.5], ["Ga", "2d", 0, 0.5, 0.75], ["S", "8g", 0.2181, 0.255, 0.6272]], "relaxed_in": "r²SCAN", "starting_structure": "a calculated one from the Alexandria database"}, "values": {"filled_shells": {"Ag 4d": {"electrons_per_atom": 9.8, "centre_eV": -3.39, "lower_mark_eV": -4.6, "upper_mark_eV": -1.4}, "Mn 3d": {"electrons_per_atom": 5.3, "centre_eV": -2.85, "lower_mark_eV": -4.5, "upper_mark_eV": -0.9}, "Ga 4s": {"electrons_per_atom": 1.0, "centre_eV": -8.43, "lower_mark_eV": -13.8, "upper_mark_eV": -4.7}, "Ga 4p": {"electrons_per_atom": 1.7, "centre_eV": null, "lower_mark_eV": null, "upper_mark_eV": -1.9}, "S 3p": {"electrons_per_atom": 4.8, "centre_eV": -3.16, "lower_mark_eV": -5.3, "upper_mark_eV": -0.8}}, "states_at_the_fermi_level_per_eV_per_atom": 0.43, "mean_states_per_eV_per_atom_in_ranges_from_the_fermi_level": {"−1.5 to 0 eV": 0.71, "−0.3 to 0 eV": 0.31, "0 to 0.3 eV": 0.34, "0 to 1.5 eV": 0.082}, "shares_at_the_fermi_level_percent": {"S 3p": 64, "Ag 4d": 17, "Mn 3d": 15, "Ga 4p": 1, "the rest": 3}, "states_at_the_fermi_level_per_eV_per_atom_of_its_element": {"Ag 4d": 0.29, "Mn 3d": 0.54, "Ga 4s": 0.005, "Ga 4p": 0.024, "S 3p": 0.55}}, "ground_state": {"method": "r²SCAN", "program": "our DFT code", "energy_above_hull_meV_per_atom": 41, "magnetic_order": "ferromagnetic"}, "notes_on_the_results": {"notes": ["Part of Ga 4p lies far down, among the s bands, which pull its lower mark down to −12.9 eV, and can pull its centre too, which comes out at −6.81 eV, so neither is given as a value.", "Within 1.5 eV of the Fermi level the density of states, per eV and atom and averaged over about 0.1 eV, is highest (1.07) at −1.40 eV. It stays above half of that from −2.33 to −0.53 eV, which reaches beyond those 1.5 eV. Within 1.5 eV of the Fermi level it is lowest (0.000) at +1.15 eV.", "The remaining notes are on the crystal's structure and ground state.", "The Mn ions lie on a symmetry axis and, by a rough count from the net moment, may have their d level partly filled. Uniform strains that split it led to no clearly lower state, but no run started from a Jahn–Teller distortion that alternates from ion to ion. So r²SCAN could have missed a gap that needs such a distortion, or an order of the orbitals or charges."]}, "run_times": {"this_property": ["Our DFT code, r²SCAN single point with density of states (8 atoms, 7×7×7 k-mesh, 13×13×13 k-mesh for the density of states, spin-polarised): 1.7 min on 16 vCPUs (AMD EPYC)."]}}